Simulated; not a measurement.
{"formula": "K2CuSb", "space_group": "Cmcm", "property": "spin–orbit splittings at the band edges", "method": {"name": "r²SCAN with spin–orbit coupling", "program": "dft", "known_error": "In our tests on 11 semiconductors with no atom heavier than tellurium, r²SCAN's split-off energies were typically 5% under the measured ones (in Carrier and Wei, arXiv:cond-mat/0403409), while its gaps are usually too narrow, and its spin splittings have had only one test against measurement (Sakano et al., arXiv:1205.3005)."}, "notes": ["The bands, and so the gap, were made self-consistent with spin–orbit coupling, with no atom moved.", "The crystal has an inversion, which with time reversal keeps every level twofold, so no band's spins are split.", "Coordinates of k are in the reciprocal axes of the conventional cell.", "The remaining notes are on the crystal's structure and ground state.", "The gap in r²SCAN+rVV10 is typically 20 to 30% too narrow, by our tests."], "values": {"r²SCAN_gap_without_the_coupling_eV": 1.32, "r²SCAN_gap_with_the_coupling_eV": 1.31, "valence_top_at": "zone-boundary point k = (1, 0, 0)", "conduction_bottom_at": "Γ", "valence_spin_splitting_meV": 0, "valence_spin_splitting_coefficient_α_eV_Å": 0, "conduction_spin_splitting_meV": 0, "conduction_spin_splitting_coefficient_α_eV_Å": 0}, "structure": {"cell": {"a": 10.451, "b": 7.86, "c": 6.164}, "sites": [["K", "8g", 0.168, 0.3445, 0.25], ["Cu", "4a", 0, 0, 0], ["Sb", "4c", 0, 0.7506, 0.25]], "relaxed_in": "r²SCAN+rVV10", "starting_structure": "a calculated one from the Materials Project"}, "ground_state": {"method": "r²SCAN+rVV10", "program": "dft", "energy_above_hull_meV_per_atom": 30, "magnetic_order": "none"}, "notes_on_the_results": {"notes": ["Without the coupling, neither edge is a threefold level that lies clear of the other bands, so no split-off energy is given."]}, "run_times": {"this_property": ["r²SCAN single point, 2 runs (8 atoms): 9 s (36 k-points) and 15 s (144 k-points) on 4 vCPUs (AMD EPYC).", "r²SCAN single point with band energies, 2 runs (8 atoms, 36 k-points): 9 s (bands at 8 k-points) and 18 s (bands at 56 k-points) on 4 vCPUs (AMD EPYC).", "r²SCAN+SOC single point with band energies (8 atoms, 36 k-points, with a search for the band edges over many further k-points): 12 s on 16 vCPUs (AMD EPYC).", "Together these used 6.6 vCPU-minutes."]}}